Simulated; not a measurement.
{"formula": "KCrP2S7", "space_group": "C2", "property": "band gap and magnetic moments under pressure", "method": {"name": "r²SCAN, from cells of slightly less and more volume with the shape and atoms relaxed, at 0 K", "program": "dft", "known_error": "In our tests of r²SCAN on nine mostly stiff crystals without moments, the gap's dE/d ln V was on average 1.0 eV from the measured one and its dE/dP 7 meV per GPa, though a soft crystal's error per GPa can be many times that, and those tests say nothing of a magnet's slopes."}, "notes": ["The remaining notes are on the crystal's structure and ground state.", "r²SCAN can choose the wrong magnetic order, or give one to a crystal that really has none."], "caution": "Some of these results are doubtful; see the notes after them.", "values": {"gap_slope_with_pressure_meV_per_GPa": 6.6, "gap_slope_with_log_volume_eV": -0.12, "least_direct_gap_slope_with_log_volume_eV": 0.32, "log_moment_slope_with_log_volume": 0.09, "hydrostatic_bulk_modulus_GPa": 18.2}, "structure": {"cell": {"a": 8.581, "b": 9.698, "c": 6.406, "beta": 97.12}, "sites": [["K", "2a", 0, 0, 0], ["Cr", "2b", 0, 0.3949, 0.5], ["P", "4c", 0.2028, 0.7406, 0.5777], ["S", "2b", 0, 0.8685, 0.5], ["S", "4c", 0.1476, 0.5666, 0.7236], ["S", "4c", 0.1629, 0.3664, 0.2215], ["S", "4c", 0.1794, 0.2249, 0.6754]], "relaxed_in": "r²SCAN", "starting_structure": "a measured one from the Crystallography Open Database"}, "ground_state": {"method": "r²SCAN", "program": "dft", "energy_above_hull_meV_per_atom": 0, "band_gap_eV": 2.13, "magnetic_order": "antiferromagnetic"}, "notes_on_the_results": {"notes": ["With 2% less and more volume (steps of 0.02 in ln V), and the shape and atoms relaxed, in the same magnetic order, the pressure changes by +0.40 and −0.33 GPa, which is a bulk modulus of 18.2 GPa. Each 1% of volume changes a by 0.12%, b by 0.23% and c by 0.65%, and the angles too.", "The r²SCAN gap changes by +2 meV when squeezed and by −3 meV when stretched, so dE/d ln V is −0.12 eV and dE/dP is 6.6 meV per GPa.", "The least direct gap changes by −7 meV when squeezed and by +5 meV when stretched, so its dE/d ln V is 0.32 eV and its dE/dP is −17.4 meV per GPa.", "The integral of the spin density's size, which is 0.32 μB per atom, changes by −0.18% when squeezed and by +0.17% when stretched, so d ln m/d ln V is 0.09.", "A slope of under 1 eV in the volume is within the method's error, so even its sign is unsure.", "The remaining notes are on the crystal's structure and ground state.", "Without a U, the gap in r²SCAN of a compound with moments on an open d shell can be several times too narrow."]}, "run_times": {"this_property": ["r²SCAN relaxation in a fixed cell, 9 runs (22 atoms, 84 k-points, spin-polarised): from 32 s (2 steps) to 79 s (7 steps) on 16 vCPUs (AMD EPYC), summing to 8.1 min.", "r²SCAN single point with band energies, 3 runs (22 atoms, 84 k-points, bands at 73 k-points, spin-polarised): 54 to 57 s each on 16 vCPUs (AMD EPYC), summing to 2.8 min.", "Together these used 2.9 vCPU-hours."]}}